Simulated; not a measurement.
{"series": "dissociative adsorption, as the strain changes (reaction: Si₂H₆(g) → SiH₃* + SiH₃*; crystal: Si; face: (001)-2×1; cover of the other sites: none; at whichever two nearby dimer atoms give the lowest path (bare Si and bare Si))", "what_changes": "the strain", "about": "These values are gathered from the members' own records, and the series may have further members that aren't given here. A pair of members is compared in the methods that have both. The methods disagree on it if two put it in opposite orders, each by more than any stated margin, and it's otherwise too close to tell if one is within that margin. Signs are counted likewise. A percentage is null where the mean size is within the margin. Agreement between methods doesn't show that they're right.", "quantities": [{"quantity": "the barrier from the lowest earlier minimum on the surface to the saddle, in eV", "methods_and_checks": ["Plane-wave PAW DFT on slabs in the DFT code, with no zero-point terms. A learned potential proposed the structures, r²SCAN+rVV10 converged them, and any other method is a single point on those. This sort of step missed our check against measurements. Against 3 measured activation energies of hydrides' and HCl's sticking on Si(001) and Ge(001), with zero-point terms added and the lowest of our mechanisms for each, r²SCAN+rVV10 was off by 0.33 eV on average (98% of their mean size), and too low in each. On the same structures the error was 0.26 eV (77%) in HSE06-D3(BJ), 0.21 eV (62%) in rev-vdW-DF2, 0.19 eV (57%) in RPBE. An apparent activation energy of sticking is only a rough measure of the saddle's energy from the gas. RPBE has no dispersion term, so can put a state that dispersion binds, as it does a large adsorbed molecule, far too high. The methods' agreement is therefore also counted without it."], "members": [{"member": "strained by −3.0% in its plane", "note": "Its own record lists a doubt.", "r²SCAN+rVV10": 0.54, "HSE06-D3(BJ)": 0.45, "rev-vdW-DF2": 0.54, "RPBE": 0.69}, {"member": "strained by −1.5% in its plane", "note": "Its own record lists a doubt.", "r²SCAN+rVV10": 0.52, "HSE06-D3(BJ)": 0.45, "rev-vdW-DF2": 0.5, "RPBE": 0.61}, {"member": "none", "note": "Its value was withheld."}, {"member": "strained by +1.5% in its plane", "note": "Its value was withheld."}, {"member": "strained by +3.0% in its plane", "note": "Its own record lists a doubt. In one of its states a bare dimer is flat, and the methods disagree on what that costs. The program warned of one of its states in HSE06-D3(BJ).", "r²SCAN+rVV10": 0.5, "HSE06-D3(BJ)": 0.62, "rev-vdW-DF2": 0.6, "RPBE": 0.68}], "agreement": {"margin": 0.03, "all methods but RPBE": {"on_each_member's_sign": {"agree": 3, "disagree": 0}, "on_each_pair's_order": {"agree": 0, "disagree": 1, "too_close_to_tell": 2}}, "all methods": {"on_each_member's_sign": {"agree": 3, "disagree": 0}, "on_each_pair's_order": {"agree": 0, "disagree": 1, "too_close_to_tell": 2}}, "HSE06-D3(BJ) against r²SCAN+rVV10": {"on_each_member's_sign": {"agree": 3, "disagree": 0}, "on_each_pair's_order": {"agree": 0, "disagree": 1, "too_close_to_tell": 2}, "mean_difference": -0.0133, "mean_absolute_difference_as_percent_of_the_mean_size": 17.9, "mean_absolute_difference_in_changes_between_members_as_percent_of_their_mean_size": null}, "rev-vdW-DF2 against r²SCAN+rVV10": {"on_each_member's_sign": {"agree": 3, "disagree": 0}, "on_each_pair's_order": {"agree": 0, "disagree": 1, "too_close_to_tell": 2}, "mean_difference": 0.0267, "mean_absolute_difference_as_percent_of_the_mean_size": 7.7, "mean_absolute_difference_in_changes_between_members_as_percent_of_their_mean_size": null}, "RPBE against r²SCAN+rVV10": {"on_each_member's_sign": {"agree": 3, "disagree": 0}, "on_each_pair's_order": {"agree": 0, "disagree": 0, "too_close_to_tell": 3}, "mean_difference": 0.14, "mean_absolute_difference_as_percent_of_the_mean_size": 26.9, "mean_absolute_difference_in_changes_between_members_as_percent_of_their_mean_size": null}}}, {"quantity": "the largest rise on the whole way from the reactants to the products, any desorption included, in eV", "methods_and_checks": ["Plane-wave PAW DFT on slabs in the DFT code, with no zero-point terms. A learned potential proposed the structures, r²SCAN+rVV10 converged them, and any other method is a single point on those. This sort of step missed our check against measurements. Against 3 measured activation energies of hydrides' and HCl's sticking on Si(001) and Ge(001), with zero-point terms added and the lowest of our mechanisms for each, r²SCAN+rVV10 was off by 0.33 eV on average (98% of their mean size), and too low in each. On the same structures the error was 0.26 eV (77%) in HSE06-D3(BJ), 0.21 eV (62%) in rev-vdW-DF2, 0.19 eV (57%) in RPBE. An apparent activation energy of sticking is only a rough measure of the saddle's energy from the gas. RPBE has no dispersion term, so can put a state that dispersion binds, as it does a large adsorbed molecule, far too high. The methods' agreement is therefore also counted without it."], "members": [{"member": "strained by −3.0% in its plane", "note": "Its own record lists a doubt.", "r²SCAN+rVV10": 0.54, "HSE06-D3(BJ)": 0.45, "rev-vdW-DF2": 0.54, "RPBE": 0.81}, {"member": "strained by −1.5% in its plane", "note": "Its own record lists a doubt.", "r²SCAN+rVV10": 0.52, "HSE06-D3(BJ)": 0.45, "rev-vdW-DF2": 0.5, "RPBE": 0.76}, {"member": "none", "note": "Its value was withheld."}, {"member": "strained by +1.5% in its plane", "note": "Its value was withheld."}, {"member": "strained by +3.0% in its plane", "note": "Its own record lists a doubt. In one of its states a bare dimer is flat, and the methods disagree on what that costs. The program warned of one of its states in HSE06-D3(BJ).", "r²SCAN+rVV10": 0.5, "HSE06-D3(BJ)": 0.62, "rev-vdW-DF2": 0.6, "RPBE": 0.81}], "agreement": {"margin": 0.03, "all methods but RPBE": {"on_each_member's_sign": {"agree": 3, "disagree": 0}, "on_each_pair's_order": {"agree": 0, "disagree": 1, "too_close_to_tell": 2}}, "all methods": {"on_each_member's_sign": {"agree": 3, "disagree": 0}, "on_each_pair's_order": {"agree": 0, "disagree": 1, "too_close_to_tell": 2}}, "HSE06-D3(BJ) against r²SCAN+rVV10": {"on_each_member's_sign": {"agree": 3, "disagree": 0}, "on_each_pair's_order": {"agree": 0, "disagree": 1, "too_close_to_tell": 2}, "mean_difference": -0.0133, "mean_absolute_difference_as_percent_of_the_mean_size": 17.9, "mean_absolute_difference_in_changes_between_members_as_percent_of_their_mean_size": null}, "rev-vdW-DF2 against r²SCAN+rVV10": {"on_each_member's_sign": {"agree": 3, "disagree": 0}, "on_each_pair's_order": {"agree": 0, "disagree": 1, "too_close_to_tell": 2}, "mean_difference": 0.0267, "mean_absolute_difference_as_percent_of_the_mean_size": 7.7, "mean_absolute_difference_in_changes_between_members_as_percent_of_their_mean_size": null}, "RPBE against r²SCAN+rVV10": {"on_each_member's_sign": {"agree": 3, "disagree": 0}, "on_each_pair's_order": {"agree": 0, "disagree": 0, "too_close_to_tell": 3}, "mean_difference": 0.273, "mean_absolute_difference_as_percent_of_the_mean_size": 52.6, "mean_absolute_difference_in_changes_between_members_as_percent_of_their_mean_size": null}}}, {"quantity": "the saddle's energy from the gas, in eV", "methods_and_checks": ["Plane-wave PAW DFT on slabs in the DFT code, with no zero-point terms. A learned potential proposed the structures, r²SCAN+rVV10 converged them, and any other method is a single point on those. This sort of step missed our check against measurements. Against 3 measured activation energies of hydrides' and HCl's sticking on Si(001) and Ge(001), with zero-point terms added and the lowest of our mechanisms for each, r²SCAN+rVV10 was off by 0.33 eV on average (98% of their mean size), and too low in each. On the same structures the error was 0.26 eV (77%) in HSE06-D3(BJ), 0.21 eV (62%) in rev-vdW-DF2, 0.19 eV (57%) in RPBE. An apparent activation energy of sticking is only a rough measure of the saddle's energy from the gas. RPBE has no dispersion term, so can put a state that dispersion binds, as it does a large adsorbed molecule, far too high. The methods' agreement is therefore also counted without it."], "members": [{"member": "strained by −3.0% in its plane", "note": "Its own record lists a doubt.", "r²SCAN+rVV10": -0.08, "HSE06-D3(BJ)": -0.38, "rev-vdW-DF2": -0.06, "RPBE": 0.81}, {"member": "strained by −1.5% in its plane", "note": "Its own record lists a doubt.", "r²SCAN+rVV10": -0.11, "HSE06-D3(BJ)": -0.39, "rev-vdW-DF2": -0.1, "RPBE": 0.76}, {"member": "none", "note": "Its value was withheld."}, {"member": "strained by +1.5% in its plane", "note": "Its value was withheld."}, {"member": "strained by +3.0% in its plane", "note": "Its own record lists a doubt. In one of its states a bare dimer is flat, and the methods disagree on what that costs. The program warned of one of its states in HSE06-D3(BJ).", "r²SCAN+rVV10": -0.12, "HSE06-D3(BJ)": -0.19, "rev-vdW-DF2": -0.01, "RPBE": 0.81}], "agreement": {"margin": 0.03, "all methods but RPBE": {"on_each_member's_sign": {"agree": 2, "disagree": 0, "too_close_to_tell": 1}, "on_each_pair's_order": {"agree": 0, "disagree": 1, "too_close_to_tell": 2}}, "all methods": {"on_each_member's_sign": {"agree": 0, "disagree": 3}, "on_each_pair's_order": {"agree": 0, "disagree": 1, "too_close_to_tell": 2}}, "HSE06-D3(BJ) against r²SCAN+rVV10": {"on_each_member's_sign": {"agree": 3, "disagree": 0}, "on_each_pair's_order": {"agree": 0, "disagree": 1, "too_close_to_tell": 2}, "mean_difference": -0.217, "mean_absolute_difference_as_percent_of_the_mean_size": 209.7, "mean_absolute_difference_in_changes_between_members_as_percent_of_their_mean_size": null}, "rev-vdW-DF2 against r²SCAN+rVV10": {"on_each_member's_sign": {"agree": 2, "disagree": 0, "too_close_to_tell": 1}, "on_each_pair's_order": {"agree": 0, "disagree": 1, "too_close_to_tell": 2}, "mean_difference": 0.0467, "mean_absolute_difference_as_percent_of_the_mean_size": 45.2, "mean_absolute_difference_in_changes_between_members_as_percent_of_their_mean_size": null}, "RPBE against r²SCAN+rVV10": {"on_each_member's_sign": {"agree": 0, "disagree": 3}, "on_each_pair's_order": {"agree": 0, "disagree": 0, "too_close_to_tell": 3}, "mean_difference": 0.897, "mean_absolute_difference_as_percent_of_the_mean_size": 867.7, "mean_absolute_difference_in_changes_between_members_as_percent_of_their_mean_size": null}}}, {"quantity": "the adsorption energy, in eV", "methods_and_checks": ["Plane-wave PAW DFT on slabs in the DFT code, with no zero-point terms. A learned potential proposed the structures, r²SCAN+rVV10 converged them, and any other method is a single point on those. This sort of step missed our check against measurements. Against 3 measured activation energies of hydrides' and HCl's sticking on Si(001) and Ge(001), with zero-point terms added and the lowest of our mechanisms for each, r²SCAN+rVV10 was off by 0.33 eV on average (98% of their mean size), and too low in each. On the same structures the error was 0.26 eV (77%) in HSE06-D3(BJ), 0.21 eV (62%) in rev-vdW-DF2, 0.19 eV (57%) in RPBE. An apparent activation energy of sticking is only a rough measure of the saddle's energy from the gas. RPBE has no dispersion term, so can put a state that dispersion binds, as it does a large adsorbed molecule, far too high. The methods' agreement is therefore also counted without it."], "members": [{"member": "strained by −3.0% in its plane", "note": "Its own record lists a doubt.", "r²SCAN+rVV10": -0.62, "HSE06-D3(BJ)": -0.83, "rev-vdW-DF2": -0.6, "RPBE": 0.11}, {"member": "strained by −1.5% in its plane", "note": "Its own record lists a doubt.", "r²SCAN+rVV10": -0.63, "HSE06-D3(BJ)": -0.84, "rev-vdW-DF2": -0.6, "RPBE": 0.14}, {"member": "none", "note": "Its own record lists a doubt.", "r²SCAN+rVV10": -0.63, "HSE06-D3(BJ)": -0.83, "rev-vdW-DF2": -0.6, "RPBE": 0.14}, {"member": "strained by +1.5% in its plane", "note": "Its own record lists a doubt.", "r²SCAN+rVV10": -0.63, "HSE06-D3(BJ)": -0.82, "rev-vdW-DF2": -0.61, "RPBE": 0.12}, {"member": "strained by +3.0% in its plane", "note": "Its own record lists a doubt. In one of its states a bare dimer is flat, and the methods disagree on what that costs.", "r²SCAN+rVV10": -0.62, "HSE06-D3(BJ)": -0.81, "rev-vdW-DF2": -0.61, "RPBE": 0.13}], "agreement": {"margin": 0.03, "all methods but RPBE": {"on_each_member's_sign": {"agree": 5, "disagree": 0}, "on_each_pair's_order": {"agree": 0, "disagree": 0, "too_close_to_tell": 10}}, "all methods": {"on_each_member's_sign": {"agree": 0, "disagree": 5}, "on_each_pair's_order": {"agree": 0, "disagree": 0, "too_close_to_tell": 10}}, "HSE06-D3(BJ) against r²SCAN+rVV10": {"on_each_member's_sign": {"agree": 5, "disagree": 0}, "on_each_pair's_order": {"agree": 0, "disagree": 0, "too_close_to_tell": 10}, "mean_difference": -0.2, "mean_absolute_difference_as_percent_of_the_mean_size": 31.9, "mean_absolute_difference_in_changes_between_members_as_percent_of_their_mean_size": null}, "rev-vdW-DF2 against r²SCAN+rVV10": {"on_each_member's_sign": {"agree": 5, "disagree": 0}, "on_each_pair's_order": {"agree": 0, "disagree": 0, "too_close_to_tell": 10}, "mean_difference": 0.022, "mean_absolute_difference_as_percent_of_the_mean_size": 3.5, "mean_absolute_difference_in_changes_between_members_as_percent_of_their_mean_size": null}, "RPBE against r²SCAN+rVV10": {"on_each_member's_sign": {"agree": 0, "disagree": 5}, "on_each_pair's_order": {"agree": 0, "disagree": 0, "too_close_to_tell": 10}, "mean_difference": 0.754, "mean_absolute_difference_as_percent_of_the_mean_size": 120.4, "mean_absolute_difference_in_changes_between_members_as_percent_of_their_mean_size": null}}}, {"quantity": "the reaction energy, in eV", "methods_and_checks": ["Plane-wave PAW DFT on slabs in the DFT code, with no zero-point terms. A learned potential proposed the structures, r²SCAN+rVV10 converged them, and any other method is a single point on those. This sort of step missed our check against measurements. Against 3 measured activation energies of hydrides' and HCl's sticking on Si(001) and Ge(001), with zero-point terms added and the lowest of our mechanisms for each, r²SCAN+rVV10 was off by 0.33 eV on average (98% of their mean size), and too low in each. On the same structures the error was 0.26 eV (77%) in HSE06-D3(BJ), 0.21 eV (62%) in rev-vdW-DF2, 0.19 eV (57%) in RPBE. An apparent activation energy of sticking is only a rough measure of the saddle's energy from the gas. RPBE has no dispersion term, so can put a state that dispersion binds, as it does a large adsorbed molecule, far too high. The methods' agreement is therefore also counted without it."], "members": [{"member": "strained by −3.0% in its plane", "note": "Its own record lists a doubt.", "r²SCAN+rVV10": -2.51, "HSE06-D3(BJ)": -2.71, "rev-vdW-DF2": -2.31, "RPBE": -1.67}, {"member": "strained by −1.5% in its plane", "note": "Its own record lists a doubt.", "r²SCAN+rVV10": -2.54, "HSE06-D3(BJ)": -2.72, "rev-vdW-DF2": -2.34, "RPBE": -1.72}, {"member": "none", "note": "Its own record lists a doubt.", "r²SCAN+rVV10": -2.56, "HSE06-D3(BJ)": -2.72, "rev-vdW-DF2": -2.36, "RPBE": -1.76}, {"member": "strained by +1.5% in its plane", "note": "Its own record lists a doubt.", "r²SCAN+rVV10": -2.61, "HSE06-D3(BJ)": -2.77, "rev-vdW-DF2": -2.41, "RPBE": -1.83}, {"member": "strained by +3.0% in its plane", "note": "Its own record lists a doubt. In one of its states a bare dimer is flat, and the methods disagree on what that costs.", "r²SCAN+rVV10": -2.67, "HSE06-D3(BJ)": -2.75, "rev-vdW-DF2": -2.45, "RPBE": -1.83}], "agreement": {"margin": 0.03, "all methods but RPBE": {"on_each_member's_sign": {"agree": 5, "disagree": 0}, "on_each_pair's_order": {"agree": 4, "disagree": 0, "too_close_to_tell": 6}}, "all methods": {"on_each_member's_sign": {"agree": 5, "disagree": 0}, "on_each_pair's_order": {"agree": 4, "disagree": 0, "too_close_to_tell": 6}}, "HSE06-D3(BJ) against r²SCAN+rVV10": {"on_each_member's_sign": {"agree": 5, "disagree": 0}, "on_each_pair's_order": {"agree": 4, "disagree": 0, "too_close_to_tell": 6}, "mean_difference": -0.156, "mean_absolute_difference_as_percent_of_the_mean_size": 6.1, "mean_absolute_difference_in_changes_between_members_as_percent_of_their_mean_size": 66.7}, "rev-vdW-DF2 against r²SCAN+rVV10": {"on_each_member's_sign": {"agree": 5, "disagree": 0}, "on_each_pair's_order": {"agree": 8, "disagree": 0, "too_close_to_tell": 2}, "mean_difference": 0.204, "mean_absolute_difference_as_percent_of_the_mean_size": 7.9, "mean_absolute_difference_in_changes_between_members_as_percent_of_their_mean_size": 10.3}, "RPBE against r²SCAN+rVV10": {"on_each_member's_sign": {"agree": 5, "disagree": 0}, "on_each_pair's_order": {"agree": 7, "disagree": 0, "too_close_to_tell": 3}, "mean_difference": 0.816, "mean_absolute_difference_as_percent_of_the_mean_size": 31.7, "mean_absolute_difference_in_changes_between_members_as_percent_of_their_mean_size": 41.0}}}]}